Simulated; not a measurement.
{"formula": "Ca2Zr3O8", "space_group": "C2/m", "property": "point defect", "of": {"defect": "Ce on Ca's site"}, "method": {"name": "HSE06 supercell at one k-point, with the atoms held where r²SCAN left them after a search in PBEsol, and corrected for its size", "program": "VASP 6.6.1, with our DFT code for the band gap and the permittivities, and pydefect 0.10.1 for the correction", "known_error": "Levels of a 4f shell weren't checked against measurement, but in r²SCAN Eu's lay 1.1 and 2.9 eV nearer the valence band, in two crystals, than an empirical model of spectra puts them."}, "notes": ["Charges from +2 to −2 were calculated, in a supercell of 65 atoms whose images lie 9.7 Å apart. There, at one mean-value k-point, away from Γ, VASP relaxed 19 defect structures with PBEsol, and then, with r²SCAN, the best at each charge that the defect held. A relaxation stops, often at its first step in the second functional, once it is predicted to gain under 4 meV more in the first or 8 meV in the second, and that gain is counted. One that runs out of steps may have up to 50 meV left. The size correction (after Kumagai and Oba) uses a static permittivity of 10.7 to 19.2 by axis.", "VASP then ran HSE06 on four of the defect's structures and on the perfect cell, with the atoms held. Those are the states that were stable in r²SCAN or might become so, with any other spin that lay lowest in PBEsol but that neither of the two could hold, and the hybrid hasn't tested any other charge. The valence-band top is the perfect cell's highest level, moved by r²SCAN's step from its k-point to the true top, and the gap of 5.4 eV is HSE06's by our DFT code.", "Where Ce has a partly filled d or f shell, its levels are less sure, since its structures and spins come from semilocal functionals, and a hybrid too can misplace such a shell. Spin–orbit coupling is left out, though it is strong in the f shell of Ce.", "Only the nearest neighbours are listed, so longer bonds may be left out.", "The remaining notes are on the crystal's structure and ground state.", "The gap in r²SCAN is typically 20 to 30% too narrow, by our tests."], "caution": "Some of these results are doubtful; see the notes after them.", "structure": {"cell": {"a": 11.301, "b": 6.514, "c": 5.422, "beta": 111.2}, "sites": [["Ca", "4i", 0.2799, 0, 0.849], ["Zr", "2a", 0, 0, 0], ["Zr", "4h", 0, 0.2639, 0.5], ["O", "4i", 0.1017, 0, 0.4138], ["O", "4i", 0.3968, 0, 0.5687], ["O", "8j", 0.1109, 0.2185, 0.8974]], "relaxed_in": "r²SCAN", "starting_structure": "a calculated one from the Open Quantum Materials Database"}, "values": {"host_band_gap_eV": 5.39, "stable_charges": [2, 1, 0], "further_charges_may_be_stable": true, "transition_levels": [{"charges": "+2/+1", "above_valence_band_eV": 2.29, "below_conduction_band_eV": 3.1}, {"charges": "+1/0", "above_valence_band_eV": null, "below_conduction_band_eV": null}]}, "ground_state": {"method": "r²SCAN", "program": "our DFT code", "energy_above_hull_meV_per_atom": 59, "magnetic_order": "none"}, "notes_on_the_results": {"notes": ["As the Fermi level rises through the gap, the defect's charge goes from +2 to +1, then 0. (+2/+1) lies 2.29 eV above the valence-band top and 3.10 eV below the conduction-band bottom. (+1/0) isn't settled: at a charge of 0, a further electron may well be held like the one before it, but this method can't show by how much. It isn't known whether the defect can turn negative.", "Counting from the valence-band top, the study from r²SCAN's energies, in the same gap, has (+2/+1) at 2.81 eV; (+1/0) at 5.22 eV.", "At a charge of +2, it has 6 O at 2.26 to 2.40 Å, where Ca had 6 O at 2.35 to 2.49 Å. At a charge of +1, with one unpaired electron and 98% of the atoms' spin on one Ce, it has 6 O at 2.35 to 2.46 Å, where Ca had 6 O at 2.35 to 2.49 Å.", "In HSE06 some of the charge is in a band at a charge of 0 and −2, so those are left out.", "These further numbers aren't settled. A state at a charge of 0 isn't counted, since some of the charge is in a band. If it is counted, then by HSE06's own states, at +2, +1, 0 and −2, (+1/0) lies 0.21 eV below the conduction-band bottom. The energy of so spread an electron depends on the cell. At its one k-point, the perfect crystal's lowest empty level lies 0.19 eV above the conduction-band bottom, and the electron gains up to 0.14 eV by exchange with itself.", "In r²SCAN another spin lay about as low at a charge of 0. The hybrid may not have been run with that spin, so such a charge may be more stable than it seems here.", "HSE06 often makes so wide a gap too narrow, by a few tenths of an eV or, in the widest, by over 2 eV, so levels may lie further from one edge or both than is given, and one just inside the true gap may be missed.", "The remaining notes are on the crystal's structure and ground state.", "Learned potentials relaxed some other structures of this formula and put them higher, and DFT didn't calculate them, so one may still be lower."]}, "run_times": {"this_property": ["Our DFT code, r²SCAN single point (13 atoms, 60 k-points): 6 s on 4 vCPUs (Intel Xeon Platinum 8488C).", "Our DFT code, HSE06 single point with band energies (13 atoms, 30 k-points, bands at 6 k-points): 40 s on 16 vCPUs (AMD EPYC).", "Our DFT code, r²SCAN single point with band energies (13 atoms, 135 k-points, bands at 4 k-points): 13 s on 4 vCPUs (Intel Xeon 6975P-C).", "Our DFT code, r²SCAN DFPT Γ-point phonons, permittivity and Born charges with their ground state (13 atoms, 60 k-points, further k-points of its own for the field's response): 16 s on 16 vCPUs (AMD EPYC).", "pydefect, finite-size charge corrections, 20 runs: 2 to 3 s each on 4 vCPUs (AMD EPYC), summing to 47 s.", "Its runs, timed or not, include those on the perfect crystal, and the semilocal search for the defect's structures."]}}